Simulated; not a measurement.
{"property": "capture of carriers at a defect's level", "host": "α-Al₂O₃", "formula": "Al2O3", "space_group": "R-3c", "defect": "Cl on a site of O next to an interstitial O", "symbol": "Cl_O–O_i", "level": "(+2/+1)", "series": ["Capture at the levels of Cl_O–O_i in α-Al₂O₃", "Capture at the (+2/+1) level of Cl_O in α-Al₂O₃, alone and with a neighbouring defect", "Capture at the (+2/+1) level of O_i in α-Al₂O₃, alone and with a neighbouring defect"], "method": "Every value is calculated by DFT, and not measured, in our plane-wave PAW DFT code. Each is under its method's name: the screened hybrid HSE06; DD-r²SCAN, which is r²SCAN with a share of 1/ε∞ = 0.322 of unscreened exact exchange; the middle-range hybrid HISS; or plain r²SCAN, whose gap is too narrow. The cell has 190 sites, on r²SCAN's lattice, with one mean-value k-point and smooth cutoffs centred on 510 eV (HSE06 and HISS) and 540 eV (DD-r²SCAN and r²SCAN). Each charge's start came from a search of many sites, shapes and spins in r²SCAN and HSE06, on an earlier build. HSE06 relaxed those starts. To find two states that a downhill path joins, one charge's structure is then given the other charge and relaxed. Each method relaxed both states at those spins, and followed each along the line through the minima, with closed shells kept unpolarised. Lower electronic states were searched for at both minima's structures, and not at the other points. The points take a looser SCF tolerance than the default, which moved a test's energy by under 0.2 meV. Where the carrier leaves its orbital on the defect, the difference of the two curves is extended as a straight line. Levels have Kumagai and Oba's correction (Phys. Rev. B 89, 195205), and count from that method's own band edges. The ions beyond the cell are added, as a second vibration that a point charge displaces, to the relaxation energies, Huang–Rhys factors, light, barriers and cross-sections. Cross-sections follow Alkauskas, Yan and Van de Walle (Phys. Rev. B 90, 075202), on each method's anharmonic curves. All take HSE06's electron–phonon coupling with the bands within 26 meV of the edge, uncorrected for the cell's charge, and a point charge's Sommerfeld factor at HSE06's harmonic mean mass. That analysis is by our own code. There is no spin–orbit coupling, dispersion term, vibrational entropy or narrowing of the gap by vibrations.", "lab_check": {"result": "This kind missed most of the marks that were set before it was compared with measurements. Only its levels passed. The figures are HSE06's, mostly for Si, Ge and GaN, and no gate oxide or silicon nitride was checked.", "levels": "Passed in HSE06 and DD-r²SCAN, and missed in the other two. 55 of 57 were found, and missed by 0.13 eV on average (10% of the gap), and by up to 0.67. DD-r²SCAN's missed by 0.13, HISS's by 0.18 and r²SCAN's by 0.28. Differences within a host missed by 0.14 eV, which is 90% of their mean size, though those over 0.2 eV had the right sign in 93% of pairs. The only three in oxides (Ga₂O₃ and ZnO) were all about 0.4 eV too shallow (34 to 71% of their depth). HSE06's gaps of GaN and AlN are 8% too narrow, and the other hybrids' 5 to 16% too wide. Oxides' gaps may be further off.", "relaxation_energies": "Missed. 20 were too large by 0.17 eV on average (53% of the measured mean), as an offset and not a factor, and the other hybrids' were larger still. In GaN about 0.07 eV of that comes from how the measured ones are defined. Changes within a host were good to 28%, and those over 0.1 eV had the right sign in 96% of pairs. Ten phonon energies were 37% too low, largely as they leave out the ions beyond the cell.", "light": "Missed. All 16 energies were too low, by 0.45 eV on average (17%; DD-r²SCAN's missed by 12% and HISS's by 11%) and by up to 1.3 in ZnO, though changes over 0.2 eV within a host all had the right sign. Ten widths in GaN were within 11% on average, but their order was unreliable.", "cross_sections": "Missed badly. 30 of 44 got a value. The 16 that release under three times their relaxation energy were off by a median factor of 10, and by up to 10⁵. The other 14 were off by a median factor of about 6,000, and by up to 10¹⁰ or more, nearly all too low, as were all 7 at attractive centres.", "barriers": "Missed. The cross-sections' own had a value for only 11, which missed by 0.02 eV on average, or as much as their size. Of the 16 classical barriers on the curves, 8 were under 0.1 eV, and the rest were 0.12 to 2.3 eV. So a high barrier or a small cross-section here doesn't show that the real capture is slow."}, "known_error": "A random sample, of 69 levels of 25 defects, was repeated in HSE06 in a cell about twice as large, at one k-point. In gaps over 2 eV the levels moved by 0.3% of the gap on average, the relaxation energies by 1.5% of their mean and the barriers by 5% of theirs. In narrower gaps those were 1.3%, 7% and 27%, the last mostly in a few cases. Cross-sections typically moved under twofold, but at worst by over 10⁵ (in Ge). By the later, fuller set of those repeats, about one in nine distances between the minima, and one in seven Huang–Rhys factors, moved by 10% or more. Searching 26 crossings in all coordinates changed their barriers by about 20% of their mean, and lowered 5 by over 0.1 eV. In a small cell, VASP's HSE06 repeated 172 sums of the two relaxation energies to 0.3% of their mean in the wider gaps, and to 0.5% in the narrower. In one more it ended in another electronic state, and was 55% higher. A barrier that rests on an extended curve is rough. Searching 61 defects again, with three times the random moves, found a lower state at 7 of their 183 stable charges (4%).", "definitions": "Q is the mass-weighted distance along the straight line from the higher charge's minimum (x = 0) to the lower's (x = 1). A charge's relaxation energy is its energy at the other's structure above its own minimum. Its phonon energy is from the cell's curvature along Q about that minimum, and its Huang–Rhys factor counts the phonons in its relaxation. A barrier on the curves is the least classical energy at which the two states meet, with the carrier at its band's edge. Tunnelling or a crossing off the line can make a real activation energy far lower, and a repulsive centre's field adds to it. Marcus's is (released − λ)²/4λ, for the mean relaxation energy λ, where the two are within twofold. A capture is inverted if it releases more than the final charge's relaxation energy. Light's energies are vertical ones, between the level and that band's edge. They're given where they lie in the gap and both charges keep the carrier on the defect, and don't show that it glows. A width is at half height, for a Gaussian. It takes one vibration along the line for all those in the cell, and so is narrower than they would give wherever soft and stiff ones both take part. A cross-section is for direct capture by many phonons alone, into one final structure, and is the coefficient over √(3kT/m), with the density-of-states mass. It leaves out capture through excited or hydrogen-like states, other vibrations, Auger capture and light, so a real one can be far larger. The carrier is taken to be in its band, though many oxides trap holes by themselves. A host's atom between the sites, with an empty site beside it, has sometimes just swung aside by about 1 Å, with its bonds whole. A small v is a vacancy.", "notes_with_values_in_HSE06_unless_they_name_another_method": ["Some of these results are doubtful; see the notes after them."], "band_gap_eV": {"HSE06": 8.11, "DD-r²SCAN": 10.15, "HISS": 9.45, "r²SCAN": 7.15}, "level_above_valence_band_eV": {"HSE06": 0.89, "DD-r²SCAN": 1.84, "HISS": 1.33, "r²SCAN": 0.25}, "distance_between_the_minima_u½Å": {"HSE06": 2.81, "DD-r²SCAN": 2.93, "HISS": 2.9, "r²SCAN": 2.77}, "longest_move_of_an_atom_Å": {"HSE06": 0.43, "DD-r²SCAN": 0.45, "HISS": 0.43, "r²SCAN": 0.45}, "part_of_each_relaxation_energy_from_ions_beyond_the_cell_eV": 0.39, "states": [{"charge": 2, "net_spin_μB": 1, "structure_in_HSE06": "One Cl lies on a 4-fold site of O, with 4 Al at 2.17 to 2.31 Å and 8 O at 2.61 to 2.78 Å. One O lies 0.99 Å from a 4-fold site of O, with 1 O at 1.31 Å and 1 Al at 1.77 Å. Those two atoms are 2.78 Å apart. Of the host's other atoms, these have drawn apart: Al–O from 1.86 to 2.69 Å. Only an atom's twelve nearest neighbours are counted, and others may be as near as the last.", "relaxation_is_a_rough_one_from_an_extended_curve_in": "r²SCAN", "relaxation_energy_eV": {"HSE06": 1.44, "DD-r²SCAN": 1.74, "HISS": 1.73, "r²SCAN": 1.34}, "phonon_energy_meV": {"HSE06": 44, "DD-r²SCAN": 45, "HISS": 44, "r²SCAN": 42}, "Huang_Rhys_factor": {"HSE06": 27.0, "DD-r²SCAN": 33.0, "HISS": 34.0, "r²SCAN": 26.0}}, {"charge": 1, "net_spin_μB": 0, "structure_in_HSE06": "One Cl lies on a 4-fold site of O, with 4 Al at 2.17 to 2.30 Å and 8 O at 2.65 to 2.80 Å. One O lies 0.82 Å from a 4-fold site of O, with 1 O at 1.38 Å and 2 Al at 1.74 to 1.92 Å. Those two atoms are 2.87 Å apart. Of the host's other atoms, these have drawn apart: Al–O from 1.86 to 2.76 Å. Only an atom's twelve nearest neighbours are counted, and others may be as near as the last.", "relaxation_energy_eV": {"HSE06": 1.57, "DD-r²SCAN": 1.72, "HISS": 1.74, "r²SCAN": 1.39}, "phonon_energy_meV": {"HSE06": 51, "DD-r²SCAN": 53, "HISS": 55, "r²SCAN": 47}, "Huang_Rhys_factor": {"HSE06": 27.0, "DD-r²SCAN": 28.0, "HISS": 28.0, "r²SCAN": 25.0}}], "electron_capture": {"reaction": "Cl_O–O_i(+2) + e⁻ → Cl_O–O_i(+1)", "centre": "attractive", "energy_released_eV": {"HSE06": 7.22, "DD-r²SCAN": 8.31, "HISS": 8.12, "r²SCAN": 6.9}, "barrier_rests_on_an_extended_curve_in": "HSE06 and r²SCAN", "barrier_on_the_curves_eV": {"HSE06": "over 2.5", "DD-r²SCAN": "over 2.5", "HISS": "not found, as the level stops moving", "r²SCAN": "over 2.5"}, "Marcus's_barrier_eV": {"HSE06": "over 2.5", "DD-r²SCAN": "over 2.5", "HISS": "over 2.5", "r²SCAN": "over 2.5"}, "emitted_light_eV": {"HSE06": 5.65, "DD-r²SCAN": 6.59, "HISS": 6.38, "r²SCAN": 5.51}, "its_width_at_0_K_eV": {"HSE06": 0.58, "DD-r²SCAN": 0.59, "HISS": 0.59, "r²SCAN": 0.57}, "absorbed_light_that_frees_the_carrier_eV": {"DD-r²SCAN": 10.05}, "doubts_on_the_cross_section": "In HSE06 the capture releases over three times its relaxation energy, where one vibration gives far too little, and other routes usually take over. An attractive centre often captures much faster through its hydrogen-like states.", "direct_multiphonon_cross_section_at_300_K_cm²": {"HSE06": "under 1e-24", "DD-r²SCAN": "under 1e-24", "r²SCAN": "under 1e-24"}, "in_HSE06": {"coupling_eV_per_u½Å": 0.11, "coupling_taken_at": "Cl_O–O_i(+2)", "Sommerfeld_factor_at_300_K": 20.0}}, "hole_capture": {"reaction": "Cl_O–O_i(+1) + h⁺ → Cl_O–O_i(+2)", "centre": "repulsive", "energy_released_eV": {"HSE06": 0.89, "DD-r²SCAN": 1.84, "HISS": 1.33, "r²SCAN": 0.25}, "barrier_rests_on_an_extended_curve_in": "HSE06, DD-r²SCAN, HISS and r²SCAN", "barrier_on_the_curves_eV": {"DD-r²SCAN": 0.0, "HISS": 0.04}, "Marcus's_barrier_eV": {"HSE06": 0.06, "DD-r²SCAN": 0.0, "HISS": 0.02, "r²SCAN": 0.23}, "emitted_light_eV": {"DD-r²SCAN": 0.1}, "absorbed_light_that_frees_the_carrier_eV": {"HSE06": 2.46, "DD-r²SCAN": 3.56, "HISS": 3.07, "r²SCAN": 1.64}, "direct_multiphonon_cross_section_at_300_K_cm²": {"HSE06": 2.3e-19, "DD-r²SCAN": 5.5e-18, "HISS": 1.6e-18, "r²SCAN": 2.6e-22}, "its_range_among_the_hybrids_in_decades": 1.4, "in_HSE06": {"coupling_eV_per_u½Å": 0.014, "coupling_taken_at": "Cl_O–O_i(+2)", "Sommerfeld_factor_at_300_K": 0.0013, "coefficient_at_300_K_cm³_per_s": 1.8e-12, "cross_section_cm²": {"150 K": 1.8e-20, "450 K": 9.5e-19}, "its_activation_energy_near_300_K_eV": 0.09}}, "agreement_between_methods": {"the_level_lies": {"in the gap's lower half": "HSE06, DD-r²SCAN, HISS and r²SCAN"}, "the_lower_barrier_on_the_curves_is": {"the hole's": "HSE06, DD-r²SCAN and r²SCAN"}, "the_electron's_capture_is": {"inverted": "HSE06, DD-r²SCAN, HISS and r²SCAN"}, "the_hole's_capture_is": {"not inverted": "HSE06, HISS and r²SCAN", "inverted": "DD-r²SCAN"}, "range_of_λ_among_the_hybrids_as_percent_of_its_mean": 14}, "atoms_in_HSE06": {"orbital_that_takes_the_carrier": "By Löwdin's projections at x = 0.5 and one k-point, which can make like atoms differ, it has 51% on O1 (mostly p), 21% on O2 (mostly p) and 6% on O3 (mostly p), and 1% on the half of the atoms that is furthest from the defect.", "bonds_and_near_distances_that_change_most_Å_from_+2_to_+1": ["Al5–O1 2.437 → 1.916", "O2–Al3 2.063 → 1.840", "O2–Al6 2.022 → 1.842", "O8–Al6 2.050 → 2.180", "Al1–O7 1.930 → 2.017", "O9–Al5 1.807 → 1.892"], "columns": "atom | place at x = 0, in Å from the defect's middle | move to x = 1, in Å | moments at x = 0 and 1, in μB | Bader charges likewise", "nearest_atoms": ["O1 | -0.03 0.68 1.22 | 0.27 0.32 -0.10 | 0.55 0.00 | -0.37 -0.85", "Cl1 | 0.03 -0.68 -1.22 | 0.02 -0.01 0.02 | 0.00 0.00 | -0.91 -0.91", "O2 | 1.25 0.58 0.96 | 0.21 -0.23 -0.02 | 0.19 0.00 | -0.74 -0.96", "Al1 | -1.22 0.87 -0.09 | 0.10 -0.03 0.12 | 0.01 0.00 | 2.57 2.58", "Al2 | -0.86 -2.34 -2.27 | 0.00 0.01 0.00 | 0.00 0.00 | 2.58 2.57", "Al3 | 2.01 -0.83 -0.34 | 0.02 -0.02 0.01 | 0.01 0.00 | 2.57 2.57", "O3 | -1.77 -0.72 0.83 | 0.03 0.01 0.03 | 0.07 0.00 | -1.66 -1.72", "O4 | -1.63 2.29 0.87 | -0.01 0.01 0.02 | 0.06 0.00 | -1.68 -1.71", "Al4 | -0.85 0.73 -2.82 | 0.01 0.03 0.06 | 0.00 0.00 | 2.58 2.58", "O5 | 0.21 2.10 3.09 | -0.05 0.05 0.08 | 0.02 0.00 | -1.70 -1.72", "O6 | 0.02 -0.81 3.07 | -0.03 0.01 -0.02 | 0.02 0.00 | -1.70 -1.72", "Al5 | 1.74 2.21 1.87 | -0.11 -0.08 -0.07 | 0.01 0.00 | 2.59 2.60", "Al6 | 1.74 -0.75 2.39 | -0.04 -0.01 -0.02 | 0.01 0.00 | 2.58 2.58", "O7 | -0.12 1.93 -1.27 | 0.01 0.03 -0.05 | 0.00 0.00 | -1.71 -1.71", "O8 | 3.21 -0.69 0.97 | 0.10 -0.07 -0.06 | 0.01 0.00 | -1.71 -1.70", "O9 | 2.42 3.35 3.10 | -0.05 -0.03 -0.03 | 0.00 0.00 | -1.73 -1.73"]}, "curves_in_HSE06": {"columns": "x | Q in u½Å | the cell's energy in eV above its own minimum, of Cl_O–O_i(+2) | of Cl_O–O_i(+1). Brackets mark a point that the curve leaves out, as one charge's electrons are changing their state there or before it, and a dash one that wasn't obtained.", "points": ["-1.01 | -2.83 | 2.602 | (4.804)", "-0.76 | -2.14 | 1.417 | 3.457", "-0.53 | -1.48 | 0.627 | 2.482", "-0.30 | -0.85 | 0.191 | 1.814", "0.00 | 0.00 | 0.000 | 1.176", "0.25 | 0.70 | 0.101 | 0.770", "0.50 | 1.40 | 0.359 | 0.414", "0.75 | 2.11 | 0.704 | 0.126", "1.00 | 2.81 | (1.047) | 0.000", "1.28 | 3.59 | (1.537) | 0.227", "1.44 | 4.04 | – | 0.632", "1.62 | 4.56 | – | 1.438", "1.80 | 5.06 | – | 2.647"]}, "host_crystal": {"primitive_cell_Å": ["-4.7596 0.0000 0.0000", "2.3798 -4.1219 0.0000", "-2.3798 1.3740 4.3321"], "supercell_matrix": [[-2, -3, -1], [0, 2, -1], [3, 0, -1]], "nearest_image_Å": 12.7, "means_over_directions_in_r²SCAN": {"optical_permittivity": 3.1, "static_permittivity": 10.1, "mean_longitudinal_optical_phonon_meV": 108}, "masses_of_one_band_and_valley_in_HSE06": {"electron": {"density_of_states": 0.38, "harmonic_mean": 0.38}, "hole": {"density_of_states": 2.1, "harmonic_mean": 0.9}}}, "notes_on_the_results": {"notes_with_values_in_HSE06_unless_they_name_another_method": ["The search for starts, in HSE06 or r²SCAN, met a state well under its own lowest Cl_O–O_i(+2), at this charge or another, in which the host had rearranged further or another defect had formed. That state wasn't taken as a start.", "In HSE06, DD-r²SCAN and HISS the carrier changes its orbital on the defect between the minima. The curves keep to one orbital, so barriers beyond that change are less sure.", "In HISS the level stops moving along the line before it reaches the conduction band. An excited state, which an extended curve may follow, or other motions could still take it there, so this doesn't show that electrons are captured slowly."]}, "run_times": ["HSE06 relaxation and search for lower electronic states in our DFT code, 3 runs (191 atoms): 18 to 28 s each on one H100.", "HSE06 in our DFT code: both charges' relaxations, the points of both curves, and the searches for lower electronic states (191 atoms): 142 s on one H100.", "HSE06 relaxation of the perfect supercell, and band edges in the primitive cell, in our DFT code (190 atoms): 22 s on one H200.", "HSE06 electron–phonon couplings with the band edges in our DFT code (191 atoms): 113 s on one H100.", "DD-r²SCAN in our DFT code: both charges' relaxations, the points of both curves, and the searches for lower electronic states (191 atoms): 217 s on one H100.", "DD-r²SCAN relaxation of the perfect supercell, and band edges in the primitive cell, in our DFT code (190 atoms): 14 s on one H200.", "HISS in our DFT code: both charges' relaxations, the points of both curves, and the searches for lower electronic states (191 atoms): 202 s on one H100.", "HISS relaxation of the perfect supercell, and band edges in the primitive cell, in our DFT code (190 atoms): 28 s on one H200.", "r²SCAN in our DFT code: both charges' relaxations, the points of both curves, and the searches for lower electronic states (191 atoms): 612 s on 32 vCPUs (Intel Xeon 6975P-C).", "r²SCAN relaxation of the perfect supercell, and band edges in the primitive cell, in our DFT code (190 atoms): 12 s on 32 vCPUs (AMD EPYC)."]}